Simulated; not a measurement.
{"material": "amorphous Y₀.₈Si₀.₂O₁.₆ on monolayer MoSe₂", "family": "amorphous insulators on monolayer channels", "design": {"channel": "MoSe2", "host": "Y", "guest": "Si", "share": 0.2, "nitrogen": 0}, "what": "one cell of amorphous Y₀.₈Si₀.₂O₁.₆", "formula": "Y32O64Si8", "method": "Quenched from the melt with the learned potential PET-MAD, which also gave the vibrations, and relaxed with its cell in r²SCAN (our DFT code). The gap with vibrations is from one snapshot, so its difference from the gap at rest is noisy. A gap is at Γ. It passes over one filled level for every 20 anions, and up to as many empty ones that are spread over fewer than ten atoms. The optical permittivity is from r²SCAN in VASP.", "check_against_measurements": {"summary": "This method failed its check, against 20 barriers for holes by photoemission on MoS₂ and WS₂ of one or more layers. A change of insulator was 1.31 eV off (root mean square), where 0.5 was allowed and predicting no change gives 1.28. The values were 1.0 eV off, and the worst, one each of TiO₂ and ZnO, 2.5 eV. Three changes of channel on silica were 0.95 eV off, against 0.57. Six conduction edges by internal photoemission were from 0.4 eV too low to 1.4 eV too high. These figures are from before hydrogen was tethered to the anions in the melt. The channel's gap, which the barrier for electrons subtracts, is unchecked, as are the density, the permittivity and the bonds.", "properties": {}}, "caveats": ["By our own rule, a cell is partly crystallised if its cations' strongest Bragg peak is over half a perfect crystal's. Glassy ones have 0.15 to 0.4 of it, and some lie between.", "The hybrid's gaps of these glasses can miss those of real films by about 2 eV either way. Silica's is 9.9 eV against a measured 8.9 (Afanas'ev and Stesmans, 2000)."], "quench_ps": 13.8, "partly_crystallised": false, "density_g_cm3": 4.591, "optical_permittivity_zz": 3.505, "gap_ev": {"r2scan": 4.351, "hse06": 5.389, "dielectric_dependent_pbe0": 6.454, "dielectric_dependent_pbe0_with_vibrations": 6.348}, "cations": {"Si": {"anions_around": 4.0, "median_bond_angstrom": 1.627}, "Y": {"anions_around": 6.5, "median_bond_angstrom": 2.323}}, "largest_force_left_ev_angstrom": 0.061, "structure_from_learned_potential": {"lattice_angstrom": [[11.445, 0.0, 0.0], [0.0, 11.445, 0.0], [0.0, 0.0, 11.445]], "sites_fractional": [["Si", 0.2579, 0.9503, 0.1256], ["Y", 0.4809, 0.3255, 0.2611], ["O", 0.3508, 0.2306, 0.3579], ["Y", 0.0175, 0.9755, 0.293], ["O", 0.9889, 0.4007, 0.8999], ["O", 0.3443, 0.4626, 0.3102], ["O", 0.8848, 0.0807, 0.933], ["Y", 0.1848, 0.3259, 0.3881], ["O", 0.5286, 0.6101, 0.3358], ["Y", 0.4156, 0.7329, 0.1954], ["Si", 0.6234, 0.9796, 0.5312], ["O", 0.1867, 0.8833, 0.2308], ["Y", 0.6303, 0.528, 0.5165], ["Y", 0.5482, 0.9063, 0.0135], ["Si", 0.1089, 0.4689, 0.8637], ["Y", 0.0805, 0.7577, 0.1001], ["O", 0.6012, 0.6586, 0.6518], ["O", 0.9042, 0.2697, 0.2087], ["O", 0.3952, 0.3776, 0.0796], ["O", 0.4951, 0.1686, 0.676], ["O", 0.3929, 0.9076, 0.1281], ["Y", 0.1554, 0.9255, 0.6206], ["Y", 0.2843, 0.2256, 0.0022], ["O", 0.7927, 0.325, 0.0001], ["Y", 0.7949, 0.4272, 0.826], ["O", 0.8439, 0.1026, 0.3537], ["O", 0.1582, 0.5005, 0.4987], ["Y", 0.4291, 0.7333, 0.6488], ["Y", 0.0665, 0.2321, 0.7124], ["O", 0.793, 0.4463, 0.6019], ["O", 0.4896, 0.6499, 0.0345], ["O", 0.3124, 0.0209, 0.6443], ["O", 0.5452, 0.9058, 0.6231], ["O", 0.5904, 0.8242, 0.2088], ["Y", 0.6529, 0.1815, 0.9851], ["O", 0.8256, 0.6157, 0.8043], ["Y", 0.7561, 0.2638, 0.5436], ["Y", 0.4653, 0.0085, 0.773], ["O", 0.6996, 0.8888, 0.4509], ["O", 0.6787, 0.0208, 0.0947], ["O", 0.8434, 0.8489, 0.6936], ["O", 0.2301, 0.4324, 0.9302], ["Y", 0.9258, 0.51, 0.4886], ["Y", 0.0711, 0.9878, 0.9056], ["O", 0.4179, 0.3633, 0.7673], ["O", 0.6142, 0.2536, 0.152], ["O", 0.2268, 0.2678, 0.5728], ["Y", 0.2696, 0.7367, 0.8889], ["O", 0.9908, 0.6705, 0.5762], ["O", 0.3155, 0.6807, 0.3504], ["O", 0.5796, 0.354, 0.5969], ["O", 0.3504, 0.5998, 0.7736], ["O", 0.1458, 0.3034, 0.1082], ["Y", 0.7511, 0.3867, 0.1867], ["O", 0.042, 0.8821, 0.4617], ["Y", 0.9783, 0.2497, 0.0253], ["Y", 0.2816, 0.456, 0.6411], ["O", 0.0276, 0.5671, 0.0982], ["O", 0.6271, 0.5315, 0.9072], ["O", 0.0654, 0.1625, 0.3443], ["Y", 0.4315, 0.4863, 0.9153], ["O", 0.2468, 0.0871, 0.1186], ["O", 0.1085, 0.6104, 0.8694], ["Y", 0.8349, 0.919, 0.0409], ["O", 0.0895, 0.4635, 0.2865], ["O", 0.0244, 0.0422, 0.7127], ["O", 0.4161, 0.5518, 0.5236], ["O", 0.4703, 0.095, 0.9456], ["O", 0.9201, 0.3104, 0.4407], ["Si", 0.3986, 0.5719, 0.3844], ["Y", 0.7202, 0.6977, 0.2746], ["Y", 0.6952, 0.7571, 0.7799], ["Y", 0.2185, 0.4744, 0.1296], ["O", 0.1285, 0.1783, 0.8894], ["O", 0.5483, 0.0552, 0.4346], ["O", 0.0044, 0.9747, 0.1059], ["O", 0.7784, 0.6456, 0.4505], ["O", 0.692, 0.5716, 0.128], ["O", 0.8677, 0.5236, 0.2794], ["O", 0.118, 0.425, 0.7286], ["O", 0.2072, 0.8886, 0.0043], ["O", 0.6356, 0.2928, 0.8161], ["Y", 0.6816, 0.9928, 0.2834], ["Si", 0.6303, 0.6258, 0.0135], ["Si", 0.9969, 0.5563, 0.2346], ["Y", 0.9803, 0.7147, 0.7751], ["O", 0.8333, 0.8643, 0.2441], ["O", 0.0264, 0.688, 0.2868], ["O", 0.2573, 0.6661, 0.0786], ["O", 0.1406, 0.841, 0.7877], ["O", 0.7132, 0.0722, 0.5936], ["O", 0.667, 0.9615, 0.8506], ["Y", 0.8266, 0.0447, 0.7486], ["Si", 0.5338, 0.2974, 0.718], ["O", 0.8719, 0.2371, 0.7015], ["O", 0.6474, 0.3808, 0.3617], ["Si", 0.9326, 0.214, 0.3355], ["Y", 0.8685, 0.8071, 0.5096], ["Y", 0.1479, 0.6914, 0.4486], ["Y", 0.3828, 0.1459, 0.5233], ["O", 0.4368, 0.8272, 0.8353], ["O", 0.6854, 0.7551, 0.9817], ["O", 0.258, 0.7702, 0.5756], ["O", 0.9615, 0.8129, 0.9462]]}, "structure_after_r2scan": {"lattice_angstrom": [[11.394, -0.054, -0.278], [-0.054, 11.146, -0.216], [-0.278, -0.216, 11.672]], "sites_fractional": [["Si", 0.2604, 0.9519, 0.1186], ["Y", 0.4792, 0.3168, 0.2695], ["O", 0.338, 0.2478, 0.3711], ["Y", 0.0283, 0.9381, 0.284], ["O", 0.9926, 0.39, 0.8951], ["O", 0.3713, 0.4817, 0.2911], ["O", 0.8844, 0.0815, 0.9385], ["Y", 0.162, 0.3216, 0.3928], ["O", 0.5426, 0.6333, 0.359], ["Y", 0.4068, 0.7435, 0.1985], ["Si", 0.6127, 0.9794, 0.5171], ["O", 0.2095, 0.8757, 0.2221], ["Y", 0.6412, 0.5337, 0.5213], ["Y", 0.5448, 0.8962, 0.0032], ["Si", 0.1108, 0.4675, 0.8697], ["Y", 0.0781, 0.7422, 0.0687], ["O", 0.6046, 0.6628, 0.6593], ["O", 0.9015, 0.2588, 0.212], ["O", 0.404, 0.3707, 0.0792], ["O", 0.4901, 0.1718, 0.6549], ["O", 0.3939, 0.9063, 0.1052], ["Y", 0.1493, 0.9182, 0.6271], ["Y", 0.2871, 0.2186, 0.0025], ["O", 0.7897, 0.3297, 0.0105], ["Y", 0.7954, 0.4109, 0.8302], ["O", 0.8108, 0.1319, 0.3749], ["O", 0.1507, 0.4956, 0.5042], ["Y", 0.4301, 0.7332, 0.6495], ["Y", 0.0618, 0.2316, 0.7182], ["O", 0.8067, 0.4465, 0.5857], ["O", 0.4905, 0.6616, 0.0308], ["O", 0.3024, 0.0236, 0.6525], ["O", 0.5254, 0.9112, 0.5998], ["O", 0.5832, 0.8334, 0.2076], ["Y", 0.6448, 0.1816, 0.9925], ["O", 0.8304, 0.5976, 0.8001], ["Y", 0.7583, 0.2612, 0.5329], ["Y", 0.4698, 0.0173, 0.7657], ["O", 0.6917, 0.889, 0.4379], ["O", 0.6766, 0.0181, 0.0868], ["O", 0.8411, 0.8445, 0.6987], ["O", 0.2318, 0.4255, 0.936], ["Y", 0.9327, 0.514, 0.4849], ["Y", 0.0596, 0.9824, 0.8999], ["O", 0.4261, 0.365, 0.7642], ["O", 0.617, 0.2397, 0.1683], ["O", 0.2132, 0.2611, 0.573], ["Y", 0.2782, 0.7412, 0.8885], ["O", 0.998, 0.6817, 0.575], ["O", 0.3237, 0.694, 0.36], ["O", 0.6018, 0.3632, 0.6148], ["O", 0.3481, 0.5976, 0.7757], ["O", 0.1479, 0.3037, 0.1171], ["Y", 0.7507, 0.3875, 0.1965], ["O", 0.0464, 0.8777, 0.4612], ["Y", 0.9783, 0.2531, 0.0323], ["Y", 0.28, 0.4533, 0.6395], ["O", 0.0216, 0.5513, 0.0955], ["O", 0.6273, 0.5261, 0.9171], ["O", 0.0498, 0.1331, 0.3407], ["Y", 0.429, 0.4836, 0.9181], ["O", 0.2582, 0.0927, 0.1293], ["O", 0.1061, 0.6132, 0.8891], ["Y", 0.834, 0.9174, 0.0433], ["O", 0.1134, 0.4978, 0.2924], ["O", 0.0119, 0.0377, 0.7117], ["O", 0.4172, 0.5473, 0.5209], ["O", 0.4617, 0.1023, 0.9394], ["O", 0.9482, 0.3123, 0.4374], ["Si", 0.412, 0.5845, 0.3874], ["Y", 0.7118, 0.7154, 0.2872], ["Y", 0.7093, 0.7468, 0.7925], ["Y", 0.2313, 0.4737, 0.1359], ["O", 0.1263, 0.1725, 0.8928], ["O", 0.5396, 0.0616, 0.4232], ["O", 0.0124, 0.9515, 0.101], ["O", 0.7856, 0.6538, 0.4532], ["O", 0.6849, 0.5757, 0.1415], ["O", 0.8826, 0.5244, 0.2835], ["O", 0.1199, 0.4334, 0.7337], ["O", 0.2016, 0.8925, 0.9972], ["O", 0.6362, 0.2696, 0.8179], ["Y", 0.6722, 0.0103, 0.2745], ["Si", 0.6306, 0.6258, 0.0224], ["Si", 0.0036, 0.5667, 0.2306], ["Y", 0.9837, 0.7012, 0.7657], ["O", 0.8298, 0.8834, 0.2443], ["O", 0.0277, 0.7116, 0.2612], ["O", 0.2623, 0.6626, 0.0736], ["O", 0.1383, 0.8326, 0.7879], ["O", 0.7073, 0.0676, 0.5913], ["O", 0.6613, 0.9608, 0.8462], ["Y", 0.8139, 0.049, 0.7529], ["Si", 0.5395, 0.2961, 0.715], ["O", 0.8663, 0.2419, 0.7061], ["O", 0.6477, 0.3826, 0.3684], ["Si", 0.9263, 0.2045, 0.3379], ["Y", 0.8676, 0.821, 0.5187], ["Y", 0.1512, 0.6862, 0.4412], ["Y", 0.3648, 0.133, 0.516], ["O", 0.4376, 0.8332, 0.8284], ["O", 0.6939, 0.7531, 0.9903], ["O", 0.2549, 0.7626, 0.5794], ["O", 0.9446, 0.8087, 0.928]]}, "run_times": ["r²SCAN and HSE06 on the channel in our DFT code, 2 runs (3 to 12 atoms): 10 to 58 s each on 16 vCPUs (AMD EPYC).", "melt, quench and vibrations of the glass with PET-MAD, 6 runs (104 atoms): 2,905 to 3,006 s each on 4 vCPUs (AMD EPYC).", "r²SCAN relaxation of the glass in our DFT code, 6 runs (104 atoms): 149 to 583 s each on 16 vCPUs (AMD EPYC, Intel Xeon).", "levels of the glass in our DFT code, once with HSE06 and twice with dielectric-dependent PBE0, 6 runs (104 atoms): 224 to 432 s each on 16 vCPUs (AMD EPYC, Intel Xeon).", "melt and quench of the film with PET-MAD, 16 runs (129 atoms): 1,687 to 2,812 s each on 4 vCPUs (AMD EPYC).", "relaxation of the sheet on the film with PET-MAD and D3, 16 runs (165 atoms): 258 to 658 s each on 4 vCPUs (AMD EPYC, Intel Xeon).", "r²SCAN+rVV10 relaxation of the stack in our DFT code, 16 runs (165 atoms): 58 to 245 s each on 16 vCPUs (AMD EPYC, Intel Xeon)."]}